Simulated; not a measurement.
{"formula": "PtGeSe", "space_group": "Pca2_1", "property": "point defect", "of": {"defect": "N on Se's site"}, "method": {"name": "HSE06 supercell at one k-point, with the atoms held where r²SCAN left them after a search in PBEsol, and corrected for its size", "program": "VASP 6.6.1, with our DFT code for the band gap and the permittivities, our DFT code for the step to the valence-band top, and pydefect 0.10.1 for the correction", "known_error": "Only two deep acceptors' levels were checked, which were 0.06 and 0.13 eV deeper than measured. Any check of this hybrid's levels against measurement, here or in the notes, used r²SCAN's step from the supercell's highest filled level to the valence-band top. None was repeated with the hybrid's own step, which is used here. That step is calculated in our DFT code, and is taken to be the same in VASP."}, "notes": ["Charges from +3 to −1 were calculated, in a supercell of 48 atoms whose images lie 10.5 Å apart. There, at one mean-value k-point, away from Γ, VASP relaxed 13 defect structures with PBEsol, and then, with r²SCAN, the best at each charge that the defect held. A relaxation stops, often at its first step in the second functional, once it is predicted to gain under 4 meV more in the first or 8 meV in the second, and that gain is counted. One that runs out of steps may have up to 50 meV left. The size correction (after Kumagai and Oba) uses a static permittivity of 23 to 26 by axis.", "Only the nearest neighbours are listed, so longer bonds may be left out."], "values": {"host_band_gap_eV": 0.85, "stable_charges": [0, -1], "transition_levels": [{"charges": "0/-1", "above_valence_band_eV": 0.5, "below_conduction_band_eV": 0.35}]}, "structure": {"cell": {"a": 6.054, "b": 6.111, "c": 6.025}, "sites": [["Pt", "4a", -0.0095, 0.2605, 0], ["Ge", "4a", 0.1177, 0.6253, 0.1212], ["Se", "4a", 0.1166, 0.1368, 0.3886]], "relaxed_in": "r²SCAN", "starting_structure": "a measured one from the Crystallography Open Database"}, "ground_state": {"method": "r²SCAN", "program": "our DFT code", "energy_above_hull_meV_per_atom": 0, "magnetic_order": "none"}, "notes_on_the_results": {"notes": ["VASP then ran HSE06 on two of the defect's structures and on the perfect cell, with the atoms held. Those are the states that were stable in r²SCAN or might become so, and the hybrid hasn't tested any other charge. The valence-band top is the perfect cell's highest level, moved by HSE06's own step from its k-point to the true top, and the gap of 0.9 eV is HSE06's by our DFT code. These values leave out spin–orbit coupling, which hardly changes the ground state's gap. The step from the perfect cell's highest filled level to the valence-band top is 0.39 eV, by two HSE06 runs in our DFT code on r²SCAN's structures: the perfect supercell at its one k-point, and the crystal's own cell on a k-mesh. Having only one k-point shifts that level, usually downwards through the exact exchange, and counting the step from it cancels that error.", "As the Fermi level rises through the gap, the defect's charge goes from 0 to −1. (0/−1) lies 0.50 eV above the valence-band top and 0.35 eV below the conduction-band bottom. No positive state was found to be stable in the gap.", "Counting from the valence-band top, the study from r²SCAN's energies, in the same gap, has (0/−1) at 0.42 eV.", "At a charge of −1, it has 1 Ge at 1.94 Å and 3 Pt at 2.39 to 2.53 Å, where Se had 1 Ge at 2.47 Å and 3 Pt at 2.58 to 2.60 Å. At a charge of 0, with one unpaired electron and 72% of the atoms' spin on one N, it has 1 Ge at 1.96 Å and 2 Pt at 2.23 to 2.30 Å, where Se had 1 Ge at 2.47 Å and 3 Pt at 2.58 to 2.60 Å (of which 1 Pt is now 3.27 Å away), and lies 0.6 Å off the site.", "The remaining notes are on the crystal's structure and ground state.", "At its size, the gap in r²SCAN is typically 20 to 40% too narrow, by our tests, and can be under half the real one."]}, "run_times": {"this_property": ["Our DFT code, HSE06 single point with band energies (12 atoms, 5×5×5 k-mesh, bands at 6 k-points): 4.4 min on 16 vCPUs (AMD EPYC).", "Our DFT code, HSE06 single point (12 atoms, 5×5×5 k-mesh): 2.8 min on 16 vCPUs (AMD EPYC).", "Our DFT code, r²SCAN single point with band energies (12 atoms, 5×5×5 k-mesh, bands at 4 k-points): 18 s on 4 vCPUs (AMD EPYC).", "Our DFT code, r²SCAN DFPT Γ-point phonons, permittivity and Born charges with their ground state (12 atoms, 96 k-points, 8×8×8 k-mesh for the density and further k-points of its own for the field's response): 3.2 min on 16 vCPUs (AMD EPYC).", "pydefect, finite-size charge corrections, 15 runs: 2 s each on 4 vCPUs, summing to 30 s.", "Our DFT code, HSE06 single point of the perfect supercell for the step to the valence-band top (48 atoms, 1 k-point): 28 s on 16 vCPUs (Intel Xeon).", "Our DFT code, HSE06 single point with band edges for the step to the valence-band top (12 atoms, 64 k-points): 49 s on 16 vCPUs (Intel Xeon).", "Its runs, timed or not, include those on the perfect crystal, and the semilocal search for the defect's structures."]}}